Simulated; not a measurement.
{"formula": "ScHfCo", "space_group": "C2/m", "property": "orbital make-up of the electronic states", "method": {"name": "r²SCAN, with Löwdin's projections of the states", "program": "our DFT code", "known_error": "In our tests on 61 crystals, our DFT code and VASP agreed within 0.05 eV on a centre and 1 point on a share nine times in ten, but another choice of orbitals often changes a share by 10 to 60% of itself, and typically moves a centre by 0.1 eV, or by 0.3 for an early metal's d and 0.7 for a metal's p."}, "notes": ["Our DFT code projects the states on free atoms' orbitals, made orthogonal by Löwdin's method, and our own script averages over energy, so counts and shares are approximate.", "A shell's centre is the mean energy of the middle 80% of its filled states, over all its element's atoms, and its marks are the means around their 10% and 90% points. Its count includes its share of the bonds, so a formally empty shell has one too.", "Energies are from the Fermi level, and states are counted down to −12 eV, or −17 for Sc 3d and Hf 5d. A shell may have gaps between its marks, so its centre is a mean and needn't be a level. Weight in a distant band can pull a mark far out, and the centre too.", "Densities of states are of both spins, and are converged to about 5%, except beside narrow peaks and in dips. Those at the Fermi level are averaged over about 0.1 eV, so beside a steep edge they take in its tail.", "The rest of the states lies in shells that aren't named, such as most elements' outer s, or in no orbital, as between the atoms. Most metals' empty p shells aren't projected on, so their neighbours' counts and shares take in part of that weight.", "The d shell of Sc is wide enough to take in part of the neighbours' states, so its weight in the filled states and at the Fermi level can be too high.", "These states are calculated without spin–orbit coupling, which would split Hf 5d.", "The remaining notes are on the crystal's structure and ground state.", "r²SCAN puts the magnetic metals Cr, Fe and Co too low in energy beside many of their compounds, so one that has been made can seem unstable, most of all where that element is among its competing phases.", "r²SCAN can give a metal moments that are too large, or that the real one lacks, and can choose the wrong order."], "values": {"filled_shells": {"Sc 3d": {"electrons_per_atom": 1.9, "centre_eV": -1.65, "lower_mark_eV": -3.5, "upper_mark_eV": -0.3}, "Hf 5d": {"electrons_per_atom": 3.1, "centre_eV": -2.0, "lower_mark_eV": -3.6, "upper_mark_eV": -0.5}, "Co 3d": {"electrons_per_atom": 7.9, "centre_eV": -2.17, "lower_mark_eV": -3.2, "upper_mark_eV": -1.2}}, "states_at_the_fermi_level_per_eV_per_atom": 0.71, "mean_states_per_eV_per_atom_in_ranges_from_the_fermi_level": {"−1.5 to 0 eV": 0.9, "−0.3 to 0 eV": 0.63, "0 to 0.3 eV": 0.79, "0 to 1.5 eV": 1.05}, "shares_at_the_fermi_level_percent": {"Hf 5d": 34, "Sc 3d": 32, "Co 3d": 16, "the rest": 18}, "states_at_the_fermi_level_per_eV_per_atom_of_its_element": {"Sc 3d": 0.68, "Hf 5d": 0.72, "Co 3d": 0.35}}, "structure": {"cell": {"a": 11.308, "b": 3.281, "c": 7.315, "beta": 124.47}, "sites": [["Sc", "4i", 0.0908, 0, 0.3839], ["Hf", "4i", 0.3393, 0, 0.9337], ["Co", "4i", 0.3683, 0, 0.3036]], "relaxed_in": "r²SCAN", "starting_structure": "a calculated one from the Alexandria database"}, "ground_state": {"method": "r²SCAN", "program": "our DFT code", "energy_above_hull_meV_per_atom": 112, "magnetic_order": "antiferromagnetic"}, "notes_on_the_results": {"notes": ["Within 1.5 eV of the Fermi level the density of states, per eV and atom and averaged over about 0.1 eV, is highest (1.64) at the lower end of that range. Within 1.5 eV of the Fermi level it is lowest (0.56) at −0.40 eV."]}, "run_times": {"this_property": ["Our DFT code, r²SCAN single point with density of states, 2 runs (12 atoms, 484 k-points, 2,646-point k-mesh for the density of states, spin-polarised): 2.6 to 7.3 min each on 16 vCPUs (AMD EPYC)."]}}